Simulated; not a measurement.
{"formula": "BaTa2O6", "space_group": "C2/m", "property": "lattice thermal conductivity", "of": {"temperature_K": 300}, "method": {"name": "the phonons' Boltzmann equation with three-phonon, four-phonon and isotope scattering, and wave-like tunnelling between branches, on forces from r²SCAN", "program": "The DFT code, phono3py 4.13 and FourPhonon 1.3, with our own scripts for the force constants", "known_error": "In our test of r²SCAN near 300 K on 44 crystals that are bonded in three dimensions, it lay typically 13% above single crystals' measured values and 50% above polycrystals', and one in ten was off by a factor of 2."}, "notes": ["The crystal is taken as perfectly ordered, and any mixing of its elements on one kind of site, as in a solid solution, would usually lower the conductivity, and greatly if their masses differ widely.", "The conductivity is a mean over directions, for the perfect lattice as it is at 0 K, whether or not that survives to this temperature.", "The force constants were fitted to the forces in 158 randomly displaced supercells, with Born charges found by perturbation theory with r²SCAN.", "The strongest bonds set the cubic forces' share, which says little of a loosely held atom.", "The carriers' medians are weighted by the heat that each mode carries, and that of the free path needn't be the product of the other two. These medians follow whichever modes still carry the heat, so more scattering can raise them.", "The carriers' speed along a direction is only its part that way, and the figures that name no direction are of the mean.", "Branches are counted from the lowest at each wavevector.", "The phonons' mesh has 1,050 wavevectors, and a listed mode's share of the heat is that of all its equivalent wavevectors together. The modes nearest Γ also stand for the longer waves that the mesh misses, so their shares, and those of the lowest frequencies, depend on the mesh.", "Tunnelling between branches is in the conductivity, and is left out of the shares of the heat and of the medians.", "Wavevectors q are in the reciprocal axes of the conventional cell.", "The values leave out spin–orbit coupling.", "The remaining notes are on the crystal's structure and ground state.", "In a wide-gap oxide of Ti, V, Nb, Ta, Mo or W, the gap in r²SCAN is typically 0 to 15% below the measured edge of absorption, by our tests."], "structure": {"cell": {"a": 9.926, "b": 3.901, "c": 7.873, "beta": 112.29}, "sites": [["Ba", "2a", 0, 0, 0], ["Ta", "4i", 0.1729, 0, 0.6098], ["O", "4i", 0.0061, 0, 0.6636], ["O", "4i", 0.3028, 0, 0.4394], ["O", "4i", 0.3097, 0, 0.8426]], "relaxed_in": "r²SCAN", "starting_structure": "a calculated one from the Alexandria database"}, "values": {"conductivity_W_per_m_K": 4.8, "conductivity_by_axis_W_per_m_K": {"a": 4.0, "b": 6.9, "c": 2.8}, "principal_conductivities_W_per_m_K": [2.6, 4.8, 6.9], "isotopically_pure_conductivity_W_per_m_K": 4.8, "conductivity_in_100_nm_grains_W_per_m_K": 3.3, "conductivity_by_axis_within_one_100_nm_grain_W_per_m_K": {"a": 2.4, "b": 5.1, "c": 1.9}, "frequency_below_which_heat_is_carried_in_100_nm_grains_cm-1": {"50%": 83, "90%": 413}, "percent_of_heat_by_the_lowest_three_branches_in_100_nm_grains": 51, "lattice_thermal_diffusivity_mm2_per_s": 2.3, "isochoric_heat_capacity_MJ_per_m3_K": 2.03, "heat_carriers": {"median_free_path_nm": 21, "median_speed_km_per_s": 2.4, "median_lifetime_ps": 9.9, "percent_of_heat_capacity_that_carries_half_the_heat": 1.4}, "heat_carriers_along_the_best_direction": {"median_speed_km_per_s": 2.1, "median_lifetime_ps": 4.6, "percent_of_heat_capacity_that_carries_half_the_heat": 2.0}, "heat_carriers_along_the_worst_direction": {"median_speed_km_per_s": 1.4, "median_lifetime_ps": 16, "percent_of_heat_capacity_that_carries_half_the_heat": 0.39}, "frequency_below_which_heat_is_carried_cm-1": {"50%": 50, "90%": 319}, "percent_of_heat_by_frequency_cm-1": {"0 to 50": 50, "50 to 100": 21, "100 to 150": 11, "150 to 200": 4, "200 to 250": 2, "250 to 300": 2, "300 to 350": 2, "350 to 400": 1, "400 to 450": 1, "450 to 500": 1, "over 500": 5}, "percent_of_heat_by_branch": {"1": 23, "2": 24, "3": 19, "4": 5, "5": 4, "6": 3, "7 to 27": 23}, "modes_that_carry_the_most_heat": [{"branch": 1, "at": "q = (1/5, 0, −1/7)", "equivalent_wavevectors": 2, "frequency_cm-1": 16, "speed_km_per_s": 2.1, "lifetime_ps": 270, "percent_of_heat": 2.9}, {"branch": 2, "at": "q = (0, 1/15, 0)", "equivalent_wavevectors": 2, "frequency_cm-1": 17, "speed_km_per_s": 2.9, "lifetime_ps": 170, "percent_of_heat": 2.7}, {"branch": 2, "at": "q = (1/5, 0, 0)", "equivalent_wavevectors": 2, "frequency_cm-1": 20, "speed_km_per_s": 2.7, "lifetime_ps": 140, "percent_of_heat": 2.6}, {"branch": 1, "at": "q = (1/5, 1/15, −1/7)", "equivalent_wavevectors": 4, "frequency_cm-1": 23, "speed_km_per_s": 2.5, "lifetime_ps": 93, "percent_of_heat": 2.2}, {"branch": 1, "at": "q = (0, 0, 1/7)", "equivalent_wavevectors": 2, "frequency_cm-1": 16, "speed_km_per_s": 2.5, "lifetime_ps": 160, "percent_of_heat": 2.2}, {"branch": 1, "at": "q = (0, 1/15, 0)", "equivalent_wavevectors": 2, "frequency_cm-1": 11, "speed_km_per_s": 2.1, "lifetime_ps": 260, "percent_of_heat": 2.2}, {"branch": 3, "at": "q = (1/5, 1/15, −1/7)", "equivalent_wavevectors": 4, "frequency_cm-1": 41, "speed_km_per_s": 4.4, "lifetime_ps": 27, "percent_of_heat": 2.0}, {"branch": 3, "at": "q = (1/5, 1/15, 0)", "equivalent_wavevectors": 4, "frequency_cm-1": 48, "speed_km_per_s": 5.0, "lifetime_ps": 20, "percent_of_heat": 2.0}], "heat_capacity_weighted_anharmonic_linewidth_percent_of_frequency": 2.3, "cubic_forces_at_classical_thermal_displacements_percent_of_harmonic": 15, "four_phonon_percent_of_heat_carrying_phonons_scattering": 9, "tunnelling_percent_of_conductivity": 4}, "ground_state": {"method": "r²SCAN", "program": "dft", "energy_above_hull_meV_per_atom": 66, "magnetic_order": "none"}, "notes_on_the_results": {"notes": ["The direction of the lowest principal value lies 15° from c.", "The conductivity would be 11% higher without four-phonon scattering, and unchanged in the relaxation-time approximation.", "Our own correction for the longest sound waves, which phono3py's mesh samples poorly, gives 13% of the conductivity.", "The grains' walls are taken to scatter every phonon. The conductivity in grains includes 0.21 W/(m K) of tunnelling, which was calculated again with the walls' scattering added to the modes' widths. The values by axis within one grain include tunnelling.", "Tunnelling isn't calculated again for the mean values without four-phonon scattering and with one isotope of each element, but is held at 0.21 W/(m K).", "By the fitted force constants, the lowest optical mode at Γ is 80 cm⁻¹, moving the atoms mostly along b, with 72% of its kinetic energy on Ba and 24% on Ta; and the lowest mode of the waves that double the cell, at the zone-boundary point q = (1, 0, 0), is 30 cm⁻¹, with 57% of its kinetic energy on Ba, 32% on Ta and 11% on O. Under 40 cm⁻¹ the fit can be off by tens of cm⁻¹, and can hide a weak instability. A mode can be low because its atoms are heavy, so these shares needn't show which atom is held most loosely.", "A separate calculation of its harmonic spectrum, by frozen waves, found no imaginary mode at its own wavevectors.", "The remaining notes are on the crystal's structure and ground state.", "The crystal lies 66 meV per atom above another structure of this formula, one built by analogy with a form of BaNb₂O₆, in space group Pbam."]}, "run_times": {"this_property": ["Drawing of randomly displaced supercells: 1 s on 4 vCPUs (AMD EPYC).", "r²SCAN single point, 160 runs: from 12 s (27 atoms, 2×2×2 k-mesh) to 48 s (36 atoms, 12 k-points) on 4 vCPUs (Intel Xeon), summing to 72 min.", "r²SCAN single point, 2 runs (45 atoms, 12 k-points): 11 to 21 s each on 16 vCPUs (Intel Xeon).", "r²SCAN DFPT permittivity and Born charges with their ground state (9 atoms, 72 k-points, further k-points of its own for the field's response): 10 s on 16 vCPUs (Intel Xeon).", "phono3py and FourPhonon, phonon Boltzmann transport with three-phonon scattering and randomly sampled four-phonon processes, after a fit of force constants to given forces (9 atoms, 1,050 three-phonon q-points): 6.5 min on 16 vCPUs (Intel Xeon).", "Together these used 6.7 vCPU-hours."]}}